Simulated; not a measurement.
{"formula": "Cu2CoGeSe4", "space_group": "I-4", "property": "magnetic ground state among collinear orders", "method": {"name": "r²SCAN", "program": "dft", "known_error": "On insulators without a U in our tests, it told rightly whether a magnet has a net moment or is an antiferromagnet in 124 of 135, missed measured ordered moments by 0.4 μB on average, and gave an order to 9 of 22 that really have none. Its competing phases and elements may have used any of our builds. Put on one zero, their energies agreed within 0.13 meV per atom in nine of ten, but about one magnetic run in fifty ended in another state."}, "notes": ["The moments are spins alone, and a site's is that within a sphere whose radius is about 0.4 of its atom's shortest bond."], "caution": "Some of these results are doubtful; see the notes after them.", "values": {"magnetic_order": "antiferromagnetic", "kind_of_order_is_decided_in_this_method": true, "net_moment_μB_per_formula_unit": 0.0, "site_moments_μB": {"Co": [2.24, -2.24], "Se": [0.04, -0.04]}, "list_of_orders": [{"order": "the ground state's order (spins opposed in half of the Co–Co pairs at 5.56 Å and half at 6.78 Å)", "energy_meV_per_magnetic_atom": -36}, {"order": "spins opposed in none of the Co–Co pairs at 5.56 Å and all at 6.78 Å", "energy_meV_per_magnetic_atom": -26}, {"order": "spins opposed in all of the Co–Co pairs at 5.56 Å and half at 6.78 Å", "energy_meV_per_magnetic_atom": -15.8}, {"order": "parallel spins", "energy_meV_per_magnetic_atom": 0}]}, "structure": {"cell": {"a": 5.55, "c": 11.062}, "sites": [["Cu", "2a", 0, 0, 0], ["Cu", "2c", 0, 0.5, 0.25], ["Co", "2b", 0, 0, 0.5], ["Ge", "2d", 0, 0.5, 0.75], ["Se", "8g", 0.2492, 0.2502, 0.3769]], "relaxed_in": "r²SCAN", "starting_structure": "a calculated one from the Materials Project"}, "ground_state": {"method": "r²SCAN", "program": "dft", "energy_above_hull_meV_per_atom": 2}, "notes_on_the_results": {"notes": ["By their coarse meshes of k-points, the list's energies can be several meV off.", "Spins are opposed in half of the Co–Co pairs at 5.55 Å and in half at 6.78 Å. The spins form alternating (101) layers, 5.0 Å apart.", "This is the lowest state found from five collinear starts. The list's distances and energies, per Co, are from rougher runs with fewer k-points, on the structure relaxed from parallel spins. With the two compared states relaxed and with the full k-points, this state lies 34 meV per Co below parallel spins. The list leaves out the state without moments, which lies at +1403.", "Without a U, the gap in r²SCAN of a compound with moments on an open d shell can be several times too narrow."]}}